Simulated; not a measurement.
{"material": "amorphous SiO₂/largely crystalline HfO₂ with an oxide layer of 75% Rb and 25% Nb", "family": "dipole layers between amorphous silica and largely crystalline hafnia", "design": {"dopant": "Nb", "codopant": "Rb", "share": 75}, "added_cations_1e14_per_cm2": {"Nb": 1.81, "Rb": 5.44}, "method": "Learned potentials made this structure. NEP89 quenched the two films, and PET-MAD relaxed them, and then, with every mass set to 25 u, melted the middle of the stack at 5000 K, held it at 3200 K for 4.5 ps, cooled it to 1400 K in 9 ps and then to 100 K, and relaxed it. r²SCAN at 500 eV (PAW, Γ point, dipole correction) then relaxed it for up to 12 steps, towards 0.12 eV/Å. Atoms tagged 0 stayed where the potentials put them, and those tagged 2 moved as one body. The undoped stacks' and crystalline oxides' values were calculated beforehand in the DFT code, with the same PAW files. A threshold shift is the vacuum step of a blank, which is the same stack with a layer of HfO₂, less this stack's.", "check_against_measurements": "This method missed its check: for six elements, differences between mean shifts were 0.32 V off, where 0.25 was allowed and predicting no change gives 0.44. That supports a large change's direction, and not its size. The other quantities are unchecked. No measured shift was compared for Nb. No measured shift was compared for Rb.", "limits": "There is no silicon channel, gate metal or fixed charge, and the layer was put at the interface by hand. The potentials have no explicit long-range electrostatics. PET-MAD's energies favour large dipoles more than r²SCAN's do, so it probably exaggerates differences between layers. The slab's free faces can set its gap. The melt's height is fixed by an assumed volume for each oxide, which the added thickness mostly repeats.", "note": "This is one small glass. Its step scatters from glass to glass by 0.6 to 1.2 V, depending on the layer, so only the mean of many is a prediction. A state's shares are as the DFT code divides it among the atoms, and another division would give other shares.", "zero_of_the_shifts": "The blank only adds HfO₂ to HfO₂, which should shift nothing, yet its vacuum step lies 0.26 ± 0.05 V from that of the stack with no layer, for an unknown cause. So the zero of these shifts is unsure by about that much, and those from the blank were mostly more negative than the measured ones.", "threshold_shift_of_all_cells_V": {"mean": -1.664, "standard_error": 0.115, "cells": 126, "mean_from_the_stack_with_no_layer": -1.396}, "r2SCAN": {"vacuum_step_hafnia_less_silica_eV": -0.564, "slab_gap_eV": 3.673, "highest_filled_state_shares": {"O": 0.93, "Si": 0.06, "Hf": 0.0, "Nb": 0.0, "Rb": 0.01}, "lowest_empty_state_shares": {"O": 0.36, "Si": 0.0, "Hf": 0.16, "Nb": 0.48, "Rb": 0.01}, "threshold_shift_V": -0.787, "largest_force_left_eV_per_angstrom": 0.068, "dopants": {"Nb": {"effective_coordination_number": 4.29, "oxygen_bond_angstrom": 1.902, "share_of_its_oxygens_on_Si": 0.0, "share_of_its_oxygens_on_Hf": 0.9}, "Rb": {"effective_coordination_number": 5.66, "oxygen_bond_angstrom": 2.943, "share_of_its_oxygens_on_Si": 0.56, "share_of_its_oxygens_on_Hf": 0.52}}, "Si_O_Si_bridges": 45, "oxygens_on_one_Si": 6, "O_O_bonds": 0}, "structure_from_the_learned_potentials": {"cell_angstrom": [10.5, 10.5, 29.0], "elements": "O O O O Si O O Si O Si O Si O O O O O Si Si O O Si Si Si O Si O O O Si O O O Si Si O O O Si O Si O O Si O Si O O Si O O O O O Si O O O O O O Si O Si Si O O O Si O O Si O O Hf O O O O O Hf O Hf Hf O O O Hf Hf O Hf Hf O O Hf Hf O O O O O O O O O Hf O O Hf Hf O O O O O O O Hf O O O Hf Hf Hf O Hf Hf O O O Hf O O O Hf O O O Hf O Hf O Hf O O Nb O O O O Rb Rb Rb O O Rb Nb O Rb Rb", "tags": "1110101011001110101010100111111101010000011100000000000110011100111100011122121222121121222221111111221212212122121121211121112222122112211121221111111111111111", "positions_angstrom": [[0.194, 4.153, 10.175], [7.999, 8.268, 9.576], [10.11, 2.226, 11.8], [5.884, 2.443, 5.331], [9.765, 1.427, 10.414], [0.564, 1.267, 5.246], [6.749, 1.694, 12.195], [8.22, 1.629, 8.131], [8.924, 5.939, 9.113], [3.779, 5.368, 10.293], [4.979, 0.571, 7.096], [3.121, 4.092, 7.513], [5.739, 9.686, 11.991], [0.17, 8.67, 9.686], [0.71, 4.578, 12.765], [8.508, 2.124, 5.091], [9.166, 10.483, 10.613], [9.2, 8.319, 5.708], [1.319, 7.95, 8.801], [8.0, 7.351, 5.102], [5.756, 0.846, 9.782], [5.835, 0.018, 8.349], [9.235, 8.842, 10.571], [1.862, 1.843, 8.608], [3.276, 1.653, 5.462], [4.293, 7.81, 8.905], [8.592, 2.206, 9.589], [3.206, 4.928, 8.87], [0.136, 6.448, 11.22], [0.652, 3.464, 11.604], [5.677, 2.982, 14.435], [0.994, 6.343, 8.793], [7.012, 6.582, 7.379], [10.405, 5.72, 9.79], [3.934, 6.487, 6.0], [2.809, 8.265, 9.425], [9.583, 1.3, 7.327], [5.411, 6.386, 5.306], [4.66, 1.943, 6.28], [0.157, 7.94, 5.059], [6.974, 6.236, 5.778], [1.626, 6.984, 13.501], [3.202, 1.975, 9.487], [6.974, 2.289, 13.702], [1.915, 0.639, 7.516], [9.534, 1.0, 5.724], [1.792, 3.168, 7.645], [2.84, 7.321, 5.141], [8.152, 7.243, 8.339], [7.395, 0.229, 7.943], [2.162, 9.77, 5.255], [4.149, 7.168, 7.442], [7.429, 4.682, 5.459], [3.195, 5.057, 6.226], [1.643, 8.293, 5.638], [4.262, 1.451, 11.836], [4.785, 6.622, 9.97], [9.048, 9.944, 5.457], [7.467, 2.858, 7.373], [9.127, 8.373, 12.055], [4.449, 3.968, 10.869], [5.672, 0.628, 11.446], [4.41, 3.12, 7.37], [1.981, 0.748, 5.871], [3.565, 2.563, 10.941], [0.661, 1.487, 9.608], [5.355, 9.009, 8.706], [2.152, 2.868, 11.663], [7.337, 3.072, 5.765], [9.196, 7.953, 7.311], [1.437, 8.235, 7.235], [1.337, 6.068, 12.284], [6.471, 1.143, 18.009], [0.472, 8.771, 20.348], [2.225, 0.585, 23.513], [0.473, 6.983, 23.938], [9.826, 9.686, 17.847], [2.229, 9.832, 21.929], [0.098, 0.928, 15.345], [5.726, 9.839, 21.926], [9.224, 0.586, 23.511], [5.726, 7.312, 22.127], [9.139, 9.387, 19.728], [5.725, 0.589, 23.51], [7.438, 3.318, 20.251], [0.179, 8.245, 15.773], [5.725, 2.062, 22.12], [9.145, 2.453, 19.561], [7.477, 8.426, 22.409], [7.476, 4.543, 23.883], [5.725, 5.838, 23.514], [0.477, 3.171, 22.411], [3.977, 4.542, 23.886], [0.495, 2.923, 20.301], [9.225, 2.45, 15.366], [0.67, 0.583, 17.213], [9.343, 7.388, 18.641], [4.413, 5.926, 19.744], [2.086, 7.44, 18.783], [2.129, 4.372, 18.788], [0.476, 4.541, 23.883], [9.226, 7.307, 22.117], [8.461, 0.68, 19.717], [7.479, 6.986, 23.936], [7.45, 8.412, 20.306], [7.476, 3.175, 22.409], [2.226, 7.304, 22.123], [5.478, 8.692, 18.016], [3.974, 8.424, 22.413], [9.058, 5.878, 19.94], [7.476, 9.793, 23.884], [0.474, 9.791, 23.88], [3.695, 0.56, 19.143], [2.226, 2.054, 22.122], [9.811, 2.149, 17.636], [3.974, 8.494, 20.343], [3.974, 6.984, 23.941], [5.653, 4.256, 19.627], [9.227, 2.057, 22.122], [7.848, 3.406, 16.459], [4.024, 3.152, 20.303], [2.334, 2.32, 19.453], [3.975, 3.175, 22.411], [2.297, 5.882, 20.032], [0.205, 3.769, 15.548], [2.264, 9.412, 19.614], [2.225, 5.835, 23.515], [5.725, 4.59, 21.928], [3.975, 1.734, 23.938], [3.977, 9.792, 23.887], [6.145, 2.529, 16.424], [7.474, 1.736, 23.935], [9.223, 9.835, 21.926], [1.923, 9.457, 17.492], [5.681, 7.56, 19.696], [9.226, 4.584, 21.925], [0.476, 1.732, 23.941], [0.42, 6.024, 20.495], [0.54, 4.053, 17.468], [6.949, 5.922, 19.574], [9.225, 5.837, 23.509], [9.427, 4.445, 18.675], [0.476, 8.42, 22.409], [2.228, 4.583, 21.93], [8.301, 3.249, 13.675], [0.427, 7.88, 17.482], [5.318, 3.753, 17.742], [1.155, 0.64, 19.377], [1.908, 2.294, 17.457], [0.662, 6.009, 17.065], [3.162, 6.83, 15.759], [0.8, 9.56, 13.292], [2.82, 2.383, 14.564], [4.587, 0.768, 16.274], [2.655, 5.772, 11.351], [7.3, 4.346, 10.92], [5.027, 0.064, 17.888], [7.436, 1.229, 14.9], [7.354, 9.093, 13.938], [9.462, 6.051, 14.535]]}, "structure_after_r2SCAN": {"cell_angstrom": [10.5, 10.5, 29.0], "elements": "O O O O Si O O Si O Si O Si O O O O O Si Si O O Si Si Si O Si O O O Si O O O Si Si O O O Si O Si O O Si O Si O O Si O O O O O Si O O O O O O Si O Si Si O O O Si O O Si O O Hf O O O O O Hf O Hf Hf O O O Hf Hf O Hf Hf O O Hf Hf O O O O O O O O O Hf O O Hf Hf O O O O O O O Hf O O O Hf Hf Hf O Hf Hf O O O Hf O O O Hf O O O Hf O Hf O Hf O O Nb O O O O Rb Rb Rb O O Rb Nb O Rb Rb", "tags": "1110101011001110101010100111111101010000011100000000000110011100111100011122121222121121222221111111221212212122121121211121112222122112211121221111111111111111", "positions_angstrom": [[0.164, 4.176, 10.157], [7.997, 8.295, 9.555], [10.074, 2.27, 11.8], [5.884, 2.443, 5.331], [9.761, 1.442, 10.426], [0.564, 1.267, 5.246], [6.579, 1.828, 12.109], [8.22, 1.629, 8.131], [8.931, 5.966, 9.122], [3.781, 5.355, 10.302], [4.979, 0.571, 7.096], [3.121, 4.092, 7.513], [5.808, 9.717, 11.978], [0.16, 8.683, 9.666], [0.721, 4.598, 12.75], [8.508, 2.124, 5.091], [9.191, 10.494, 10.65], [9.2, 8.319, 5.708], [1.319, 7.955, 8.801], [8.0, 7.351, 5.102], [5.725, 0.859, 9.756], [5.835, 0.018, 8.349], [9.227, 8.854, 10.563], [1.862, 1.843, 8.608], [3.276, 1.653, 5.462], [4.296, 7.804, 8.909], [8.581, 2.195, 9.59], [3.202, 4.924, 8.875], [0.174, 6.473, 11.222], [0.625, 3.496, 11.581], [5.309, 3.299, 14.182], [0.996, 6.35, 8.787], [7.012, 6.582, 7.379], [10.41, 5.749, 9.798], [3.934, 6.487, 6.0], [2.811, 8.261, 9.422], [9.583, 1.3, 7.327], [5.411, 6.386, 5.306], [4.66, 1.943, 6.28], [0.157, 7.94, 5.059], [6.974, 6.236, 5.778], [1.619, 7.008, 13.526], [3.202, 1.978, 9.468], [6.637, 2.576, 13.557], [1.915, 0.639, 7.516], [9.534, 1.0, 5.724], [1.792, 3.168, 7.645], [2.84, 7.321, 5.141], [8.152, 7.243, 8.339], [7.395, 0.229, 7.943], [2.162, 9.77, 5.255], [4.149, 7.168, 7.442], [7.429, 4.682, 5.459], [3.195, 5.057, 6.226], [1.643, 8.293, 5.638], [4.154, 1.36, 11.796], [4.791, 6.606, 9.96], [9.048, 9.944, 5.457], [7.467, 2.858, 7.373], [9.129, 8.364, 12.038], [4.429, 3.941, 10.87], [5.617, 0.639, 11.42], [4.41, 3.12, 7.37], [1.981, 0.748, 5.871], [3.535, 2.544, 10.94], [0.651, 1.504, 9.607], [5.355, 9.004, 8.693], [2.11, 2.874, 11.619], [7.337, 3.072, 5.765], [9.196, 7.953, 7.311], [1.437, 8.235, 7.235], [1.362, 6.092, 12.303], [5.999, 1.638, 17.818], [0.009, 9.238, 20.116], [1.752, 1.064, 23.281], [-0.0, 7.463, 23.705], [9.361, 10.134, 17.609], [1.756, 10.311, 21.697], [-0.303, 1.335, 15.148], [5.253, 10.318, 21.694], [8.751, 1.065, 23.279], [5.253, 7.791, 21.894], [8.678, 9.839, 19.492], [5.252, 1.068, 23.278], [6.944, 3.776, 20.02], [-0.364, 8.642, 15.509], [5.252, 2.541, 21.888], [8.657, 2.916, 19.355], [7.003, 8.905, 22.177], [7.003, 5.022, 23.65], [5.252, 6.317, 23.282], [0.004, 3.65, 22.179], [3.504, 5.022, 23.654], [0.027, 3.386, 20.057], [8.836, 2.866, 15.22], [0.223, 1.036, 17.03], [8.872, 7.854, 18.412], [3.94, 6.398, 19.502], [1.621, 7.893, 18.553], [1.678, 4.848, 18.576], [0.002, 5.02, 23.65], [8.753, 7.786, 21.884], [8.009, 1.134, 19.462], [7.006, 7.465, 23.704], [6.983, 8.882, 20.076], [7.003, 3.655, 22.176], [1.752, 7.783, 21.891], [5.017, 9.133, 17.793], [3.501, 8.903, 22.181], [8.582, 6.351, 19.71], [7.003, 10.273, 23.652], [0.001, 10.27, 23.648], [3.227, 1.011, 18.915], [1.752, 2.534, 21.89], [9.348, 2.6, 17.428], [3.504, 8.958, 20.118], [3.5, 7.463, 23.709], [5.182, 4.73, 19.383], [8.754, 2.536, 21.89], [7.409, 3.878, 16.246], [3.57, 3.618, 20.069], [1.878, 2.776, 19.25], [3.502, 3.654, 22.179], [1.819, 6.35, 19.824], [-0.218, 4.204, 15.384], [1.799, 9.852, 19.378], [1.752, 6.314, 23.283], [5.252, 5.069, 21.696], [3.502, 2.214, 23.705], [3.504, 10.272, 23.654], [5.729, 2.989, 16.226], [7.001, 2.215, 23.703], [8.75, 10.314, 21.694], [1.441, 9.892, 17.239], [5.216, 8.024, 19.485], [8.753, 5.063, 21.693], [0.002, 2.212, 23.708], [-0.056, 6.509, 20.287], [0.067, 4.517, 17.299], [6.475, 6.39, 19.356], [8.752, 6.316, 23.277], [8.932, 4.902, 18.47], [0.003, 8.9, 22.176], [1.755, 5.062, 21.698], [7.948, 3.562, 13.468], [-0.051, 8.326, 17.218], [4.848, 4.265, 17.478], [0.706, 1.087, 19.165], [1.448, 2.754, 17.268], [0.193, 6.46, 16.871], [3.045, 6.988, 15.979], [0.865, 9.683, 13.244], [2.39, 2.9, 14.547], [4.12, 1.212, 16.076], [2.682, 5.79, 11.372], [7.232, 4.368, 10.769], [4.578, 0.518, 17.677], [7.066, 1.612, 14.835], [7.563, 9.535, 13.993], [9.2, 6.406, 14.118]]}, "run_times": ["melt and quench of 2 cells with the learned potential PET-MAD, 64 runs (160 atoms): 2,134 to 6,205 s each on 4 vCPUs (AMD EPYC, Intel Xeon).", "r²SCAN relaxation, 126 runs (160 atoms): 122 to 906 s each on 16 vCPUs (AMD EPYC, Intel Xeon).", "HSE06 single point, 4 runs (160 atoms): 405 to 897 s each on 16 vCPUs (AMD EPYC, Intel Xeon)."]}